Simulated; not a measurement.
{"series": "Hyperfine couplings: oxygen vacancies in amorphous Ga₂O₃", "what_changes": "the site", "about": "These values are gathered from the members' own records, and the series may have further members that aren't given here. A pair of members is compared in the methods that have both. The methods disagree on it if two put it in opposite orders, each by more than any stated margin, and it's otherwise too close to tell if one is within that margin. Signs are counted likewise. A percentage is null where the mean size is within the margin. Agreement between methods doesn't show that they're right.", "quantities": [{"quantity": "the standard deviation of the whole ESR pattern at charge +1, in mT", "methods_and_checks": ["Plane-wave PAW DFT in VASP 6.6.1, with the potentials In_d, Ga_d_GW, Zn, O and H, at 450 eV, in a periodic amorphous cell of about 72 metal atoms, made self-consistent at the one k-point (¼, ¼, ¼). Each run begins with a rough one in PBEsol, which in a charged cell gives a BRMIX warning, as it starts from neutral atoms. Every run is a single point at a structure that r²SCAN relaxed in our DFT code, in a cell that a learned potential had quenched. A defect's structure is a minimum from a search about one site. It needn't be the lowest there, nor its charge the stable one. The cell has one defect for about 100 O, and a uniform background cancels any charge. Its O are matched to the perfect film's by the least movement, which also names any vacant site, and a distance from the defect is from the nearest of that site and its H. r²SCAN and LAK are meta-GGAs, and HSE06 is a screened hybrid. A hyperfine coupling, as ESR or ENDOR sees it, is between the cell's one unpaired electron and a nucleus, with the atoms at rest, scalar relativity and no spin–orbit coupling. It has an isotropic (Fermi contact) part and a dipolar one, and its principal values include both. The core's polarisation is included for O, and left out for the metals. The nuclear g-factors are 5.586 for ¹H, −0.758 for ¹⁷O, 1.231 for ¹¹⁵In, 1.344 for ⁶⁹Ga and 0.350 for ⁶⁷Zn, from PySCF's table. An atom's spin is that within its own sphere, so the atoms' spins add up to less than one, and H's small sphere holds only about 37% of a neutral H atom's. The spread is the share of the atoms over which the spin lies, by the participation ratio of their spins' sizes. The pattern's standard deviation is that in field of all the ESR lines together, resolved splittings included, from the couplings of all the cell's In, Ga and H, taken as those isotopes, over all directions, at a g of 2 and in a much greater field. It isn't one line's width, and where one nucleus gives most of it, ESR may see separate lines. In, Ga and Zn count as bonded to O within 2.65, 2.35 and 2.5 Å, and to H within 2.45, 2.2 and 2.25, and H to O within 1.3. Such a form is almost never the stable one, and many sites have none. Of about 2,100, 99% lay over the mean of the two neighbouring charges in HSE06, and a neutral H atom by 1.7 to 3.2 eV. In eight small radicals in r²SCAN, each element's largest principal values were on average within 3% of those of PySCF with all electrons. In another, whose spin lies in a p orbital of O, r²SCAN's isotropic part there was 50% too large, and HSE06's 4%. At a Zn with spin in its d shell, the core's term that is left out can exceed the isotropic coupling. In six defects' cells in r²SCAN, four k-points moved the largest isotropic coupling by at most 3%, though in three the gap closed, so a larger cell, which wasn't tried, might not hold the electron so. LAK's and HSE06's values are at r²SCAN's structure, and would differ at their own. No second code has repeated a film. Against the largest principal values at ten nuclei, of interstitial Zn in ZnSe, H in CaF₂, muonium in MgO and the radicals ZnH, GaO and InO, HSE06's median miss was 5%, with eight within 30%, which passes our bars of 15% and three quarters. r²SCAN's was 5%, and LAK's 6%. But the only Ga and In among them, in GaO and InO, were 46 and 68% too small in HSE06, 30 and 44% in r²SCAN, and 10 and 12% in LAK. We found no measured coupling of a vacancy, or in a film."], "members": [{"member": "cell 1, site 107", "note": "Its form lies over another that a wider search found at its site.", "r²SCAN": 117.9, "LAK": 120.5, "HSE06": 119.8}, {"member": "cell 1, site 107, from a later search", "r²SCAN": 189.8, "LAK": 194.9, "HSE06": 194.5}, {"member": "cell 1, site 108", "r²SCAN": 105.9, "LAK": 106.9, "HSE06": 107.3}, {"member": "cell 1, site 178", "note": "Its form lies over another that a wider search found at its site.", "r²SCAN": 70.5, "LAK": 70.1, "HSE06": 70.1}, {"member": "cell 1, site 178, from a later search", "note": "Its form is shallow in r²SCAN, and may ionise in a larger cell.", "r²SCAN": 83.9, "LAK": 82.8, "HSE06": 87.8}, {"member": "cell 1, site 80", "note": "Its form lies over another that a wider search found at its site.", "r²SCAN": 135.3, "LAK": 138.9, "HSE06": 137.2}, {"member": "cell 1, site 80, from a later search", "r²SCAN": 126.0, "LAK": 130.4, "HSE06": 127.9}, {"member": "cell 2, site 103", "r²SCAN": 100.5, "LAK": 102.9, "HSE06": 101.2}, {"member": "cell 2, site 114", "r²SCAN": 118.9, "LAK": 124.0, "HSE06": 120.5}, {"member": "cell 2, site 148", "note": "Its form lies over another that a wider search found at its site.", "r²SCAN": 61.2, "LAK": 60.2, "HSE06": 60.9}, {"member": "cell 2, site 148, from a later search", "r²SCAN": 51.0, "LAK": 49.2, "HSE06": 50.9}, {"member": "cell 2, site 154", "r²SCAN": 61.1, "LAK": 58.6, "HSE06": 59.5}, {"member": "cell 3, site 104", "r²SCAN": 81.0, "LAK": 82.2, "HSE06": 82.5}, {"member": "cell 3, site 144", "r²SCAN": 156.3, "LAK": 162.0, "HSE06": 159.9}, {"member": "cell 3, site 148", "r²SCAN": 164.3, "LAK": 170.1, "HSE06": 166.9}, {"member": "cell 3, site 165", "r²SCAN": 90.1, "LAK": 90.4, "HSE06": 92.3}, {"member": "cell 4, site 104", "r²SCAN": 100.3, "LAK": 103.9, "HSE06": 102.5}, {"member": "cell 4, site 168", "r²SCAN": 161.6, "LAK": 166.2, "HSE06": 166.4}, {"member": "cell 4, site 179", "r²SCAN": 175.1, "LAK": 179.0, "HSE06": 179.6}, {"member": "cell 4, site 93", "note": "Its form lies over another that a wider search found at its site.", "r²SCAN": 106.3, "LAK": 110.7, "HSE06": 107.3}, {"member": "cell 4, site 93, from a later search", "r²SCAN": 109.5, "LAK": 114.6, "HSE06": 110.9}, {"member": "cell 5, site 112", "r²SCAN": 145.1, "LAK": 151.5, "HSE06": 149.8}, {"member": "cell 5, site 116", "r²SCAN": 115.9, "LAK": 120.1, "HSE06": 117.8}, {"member": "cell 5, site 136", "r²SCAN": 68.7, "LAK": 68.0, "HSE06": 69.2}, {"member": "cell 6, site 112", "note": "Its form lies over another that a wider search found at its site.", "r²SCAN": 55.1, "LAK": 53.6, "HSE06": 54.8}, {"member": "cell 6, site 112, from a later search", "r²SCAN": 123.9, "LAK": 128.0, "HSE06": 125.4}, {"member": "cell 6, site 126", "r²SCAN": 83.2, "LAK": 84.8, "HSE06": 83.9}, {"member": "cell 6, site 144", "r²SCAN": 81.7, "LAK": 81.3, "HSE06": 81.3}, {"member": "cell 7, site 131", "r²SCAN": 208.1, "LAK": 218.8, "HSE06": 216.7}, {"member": "cell 7, site 166", "r²SCAN": 98.0, "LAK": 102.8, "HSE06": 100.8}, {"member": "cell 7, site 179", "r²SCAN": 73.8, "LAK": 73.4, "HSE06": 74.6}, {"member": "cell 7, site 75", "note": "Its form relaxes to another structure in HSE06.", "r²SCAN": 83.0, "LAK": 84.3, "HSE06": 83.5}, {"member": "cell 8, site 129", "r²SCAN": 107.5, "LAK": 110.1, "HSE06": 109.5}, {"member": "cell 8, site 156", "note": "Its form lies over another that a wider search found at its site. Its form relaxes to another structure in HSE06.", "r²SCAN": 114.7, "LAK": 119.8, "HSE06": 116.6}, {"member": "cell 8, site 156, from a later search", "r²SCAN": 118.0, "LAK": 123.3, "HSE06": 120.0}, {"member": "cell 8, site 83", "r²SCAN": 78.4, "LAK": 79.3, "HSE06": 79.0}], "agreement": {"margin": 1.0, "all methods": {"on_each_member's_sign": {"agree": 36, "disagree": 0}, "on_each_pair's_order": {"agree": 611, "disagree": 2, "too_close_to_tell": 17}}, "LAK against r²SCAN": {"on_each_member's_sign": {"agree": 36, "disagree": 0}, "on_each_pair's_order": {"agree": 614, "disagree": 0, "too_close_to_tell": 16}, "mean_difference": 2.67, "mean_absolute_difference_as_percent_of_the_mean_size": 2.9, "mean_absolute_difference_in_changes_between_members_as_percent_of_their_mean_size": 7.6}, "HSE06 against r²SCAN": {"on_each_member's_sign": {"agree": 36, "disagree": 0}, "on_each_pair's_order": {"agree": 616, "disagree": 0, "too_close_to_tell": 14}, "mean_difference": 1.87, "mean_absolute_difference_as_percent_of_the_mean_size": 1.9, "mean_absolute_difference_in_changes_between_members_as_percent_of_their_mean_size": 4.8}}}, {"quantity": "⁶⁹Ga's isotropic coupling at the metal with the most spin at charge +1, in MHz", "methods_and_checks": ["Plane-wave PAW DFT in VASP 6.6.1, with the potentials In_d, Ga_d_GW, Zn, O and H, at 450 eV, in a periodic amorphous cell of about 72 metal atoms, made self-consistent at the one k-point (¼, ¼, ¼). Each run begins with a rough one in PBEsol, which in a charged cell gives a BRMIX warning, as it starts from neutral atoms. Every run is a single point at a structure that r²SCAN relaxed in our DFT code, in a cell that a learned potential had quenched. A defect's structure is a minimum from a search about one site. It needn't be the lowest there, nor its charge the stable one. The cell has one defect for about 100 O, and a uniform background cancels any charge. Its O are matched to the perfect film's by the least movement, which also names any vacant site, and a distance from the defect is from the nearest of that site and its H. r²SCAN and LAK are meta-GGAs, and HSE06 is a screened hybrid. A hyperfine coupling, as ESR or ENDOR sees it, is between the cell's one unpaired electron and a nucleus, with the atoms at rest, scalar relativity and no spin–orbit coupling. It has an isotropic (Fermi contact) part and a dipolar one, and its principal values include both. The core's polarisation is included for O, and left out for the metals. The nuclear g-factors are 5.586 for ¹H, −0.758 for ¹⁷O, 1.231 for ¹¹⁵In, 1.344 for ⁶⁹Ga and 0.350 for ⁶⁷Zn, from PySCF's table. An atom's spin is that within its own sphere, so the atoms' spins add up to less than one, and H's small sphere holds only about 37% of a neutral H atom's. The spread is the share of the atoms over which the spin lies, by the participation ratio of their spins' sizes. The pattern's standard deviation is that in field of all the ESR lines together, resolved splittings included, from the couplings of all the cell's In, Ga and H, taken as those isotopes, over all directions, at a g of 2 and in a much greater field. It isn't one line's width, and where one nucleus gives most of it, ESR may see separate lines. In, Ga and Zn count as bonded to O within 2.65, 2.35 and 2.5 Å, and to H within 2.45, 2.2 and 2.25, and H to O within 1.3. Such a form is almost never the stable one, and many sites have none. Of about 2,100, 99% lay over the mean of the two neighbouring charges in HSE06, and a neutral H atom by 1.7 to 3.2 eV. In eight small radicals in r²SCAN, each element's largest principal values were on average within 3% of those of PySCF with all electrons. In another, whose spin lies in a p orbital of O, r²SCAN's isotropic part there was 50% too large, and HSE06's 4%. At a Zn with spin in its d shell, the core's term that is left out can exceed the isotropic coupling. In six defects' cells in r²SCAN, four k-points moved the largest isotropic coupling by at most 3%, though in three the gap closed, so a larger cell, which wasn't tried, might not hold the electron so. LAK's and HSE06's values are at r²SCAN's structure, and would differ at their own. No second code has repeated a film. Against the largest principal values at ten nuclei, of interstitial Zn in ZnSe, H in CaF₂, muonium in MgO and the radicals ZnH, GaO and InO, HSE06's median miss was 5%, with eight within 30%, which passes our bars of 15% and three quarters. r²SCAN's was 5%, and LAK's 6%. But the only Ga and In among them, in GaO and InO, were 46 and 68% too small in HSE06, 30 and 44% in r²SCAN, and 10 and 12% in LAK. We found no measured coupling of a vacancy, or in a film."], "members": [{"member": "cell 1, site 107, Ga 9 (3 O)", "note": "Its form lies over another that a wider search found at its site.", "r²SCAN": 2947.0, "LAK": 3013.0, "HSE06": 2995.0}, {"member": "cell 1, site 107, from a later search, Ga 9 (3 O)", "r²SCAN": 4749.0, "LAK": 4878.0, "HSE06": 4869.0}, {"member": "cell 1, site 108, Ga 55 (4 O)", "r²SCAN": 2622.0, "LAK": 2650.0, "HSE06": 2663.0}, {"member": "cell 1, site 178, Ga 31 (3 O)", "note": "Its form lies over another that a wider search found at its site.", "r²SCAN": 1726.0, "LAK": 1723.0, "HSE06": 1720.0}, {"member": "cell 1, site 178, from a later search, Ga 6 (5 O)", "note": "Its form is shallow in r²SCAN, and may ionise in a larger cell.", "r²SCAN": 1680.0, "LAK": 1672.0, "HSE06": 1797.0}, {"member": "cell 1, site 80, Ga 18 (3 O)", "note": "Its form lies over another that a wider search found at its site.", "r²SCAN": 3384.0, "LAK": 3475.0, "HSE06": 3434.0}, {"member": "cell 1, site 80, from a later search, Ga 18 (3 O)", "r²SCAN": 3149.0, "LAK": 3261.0, "HSE06": 3199.0}, {"member": "cell 2, site 103, Ga 44 (3 O)", "r²SCAN": 2505.0, "LAK": 2567.0, "HSE06": 2525.0}, {"member": "cell 2, site 114, Ga 69 (3 O)", "r²SCAN": 2973.0, "LAK": 3102.0, "HSE06": 3014.0}, {"member": "cell 2, site 148, Ga 19 (4 O)", "note": "Its form lies over another that a wider search found at its site.", "r²SCAN": 1386.0, "LAK": 1373.0, "HSE06": 1384.0}, {"member": "cell 2, site 148, from a later search, Ga 20 (4 O)", "r²SCAN": 987.0, "LAK": 949.0, "HSE06": 991.0}, {"member": "cell 2, site 154, Ga 16 (4 O)", "r²SCAN": 1145.0, "LAK": 1100.0, "HSE06": 1119.0}, {"member": "cell 3, site 104, Ga 22 (4 O)", "r²SCAN": 1997.0, "LAK": 2035.0, "HSE06": 2041.0}, {"member": "cell 3, site 144, Ga 58 (3 O)", "r²SCAN": 3911.0, "LAK": 4054.0, "HSE06": 4000.0}, {"member": "cell 3, site 148, Ga 33 (3 O)", "r²SCAN": 4111.0, "LAK": 4256.0, "HSE06": 4176.0}, {"member": "cell 3, site 165, Ga 54 (4 O)", "r²SCAN": 2095.0, "LAK": 2113.0, "HSE06": 2157.0}, {"member": "cell 4, site 104, Ga 65 (3 O)", "r²SCAN": 2508.0, "LAK": 2598.0, "HSE06": 2562.0}, {"member": "cell 4, site 168, Ga 33 (4 O)", "r²SCAN": 4044.0, "LAK": 4160.0, "HSE06": 4163.0}, {"member": "cell 4, site 179, Ga 66 (3 O)", "r²SCAN": 4381.0, "LAK": 4479.0, "HSE06": 4494.0}, {"member": "cell 4, site 93, Ga 41 (3 O)", "note": "Its form lies over another that a wider search found at its site.", "r²SCAN": 2652.0, "LAK": 2763.0, "HSE06": 2678.0}, {"member": "cell 4, site 93, from a later search, Ga 41 (3 O)", "r²SCAN": 2731.0, "LAK": 2861.0, "HSE06": 2768.0}, {"member": "cell 5, site 112, Ga 19 (3 O)", "r²SCAN": 3626.0, "LAK": 3787.0, "HSE06": 3745.0}, {"member": "cell 5, site 116, Ga 3 (3 O)", "r²SCAN": 2895.0, "LAK": 3001.0, "HSE06": 2944.0}, {"member": "cell 5, site 136, Ga 60 (4 O)", "r²SCAN": 1581.0, "LAK": 1573.0, "HSE06": 1604.0}, {"member": "cell 6, site 112, Ga 4 (4 O)", "note": "Its form lies over another that a wider search found at its site.", "r²SCAN": 1148.0, "LAK": 1125.0, "HSE06": 1142.0}, {"member": "cell 6, site 112, from a later search, Ga 4 (3 O)", "r²SCAN": 3100.0, "LAK": 3201.0, "HSE06": 3137.0}, {"member": "cell 6, site 126, Ga 49 (3 O)", "r²SCAN": 2047.0, "LAK": 2092.0, "HSE06": 2066.0}, {"member": "cell 6, site 144, Ga 43 (3 O)", "r²SCAN": 1851.0, "LAK": 1857.0, "HSE06": 1842.0}, {"member": "cell 7, site 131, Ga 19 (3 O)", "r²SCAN": 5207.0, "LAK": 5475.0, "HSE06": 5423.0}, {"member": "cell 7, site 166, Ga 7 (3 O)", "r²SCAN": 2424.0, "LAK": 2551.0, "HSE06": 2500.0}, {"member": "cell 7, site 179, Ga 59 (3 O)", "r²SCAN": 1462.0, "LAK": 1471.0, "HSE06": 1482.0}, {"member": "cell 7, site 75, Ga 33 (3 O)", "note": "Its form relaxes to another structure in HSE06.", "r²SCAN": 2062.0, "LAK": 2097.0, "HSE06": 2072.0}, {"member": "cell 8, site 129, Ga 38 (3 O)", "r²SCAN": 2682.0, "LAK": 2749.0, "HSE06": 2735.0}, {"member": "cell 8, site 156, Ga 56 (3 O)", "note": "Its form lies over another that a wider search found at its site. Its form relaxes to another structure in HSE06.", "r²SCAN": 2864.0, "LAK": 2993.0, "HSE06": 2915.0}, {"member": "cell 8, site 156, from a later search, Ga 56 (3 O)", "r²SCAN": 2946.0, "LAK": 3082.0, "HSE06": 2999.0}, {"member": "cell 8, site 83, Ga 55 (3 O)", "r²SCAN": 1937.0, "LAK": 1966.0, "HSE06": 1956.0}], "agreement": {"margin": 10.0, "all methods": {"on_each_member's_sign": {"agree": 36, "disagree": 0}, "on_each_pair's_order": {"agree": 623, "disagree": 2, "too_close_to_tell": 5}}, "LAK against r²SCAN": {"on_each_member's_sign": {"agree": 36, "disagree": 0}, "on_each_pair's_order": {"agree": 624, "disagree": 1, "too_close_to_tell": 5}, "mean_difference": 71.9, "mean_absolute_difference_as_percent_of_the_mean_size": 3.0, "mean_absolute_difference_in_changes_between_members_as_percent_of_their_mean_size": 6.6}, "HSE06 against r²SCAN": {"on_each_member's_sign": {"agree": 36, "disagree": 0}, "on_each_pair's_order": {"agree": 625, "disagree": 1, "too_close_to_tell": 4}, "mean_difference": 49.9, "mean_absolute_difference_as_percent_of_the_mean_size": 2.0, "mean_absolute_difference_in_changes_between_members_as_percent_of_their_mean_size": 4.3}}}]}